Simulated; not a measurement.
{"material": "amorphous La₀.₇Sr₀.₃O₁.₃₅ on 4H-SiC", "family": "amorphous insulators on GaN and silicon carbide", "design": {"channel": "4H-SiC", "host": "La", "guest": "Sr", "share": 0.3, "nitrogen": 0}, "what": "one periodic stack of amorphous La₀.₇Sr₀.₃O₁.₃₅ and 4H-SiC(0001), with two interfaces", "formula": "La26Sr11C120H24O62Si120", "method": "Quenched from the melt with the learned potential PET-MAD, and partly relaxed in r²SCAN with the channel's inner planes held. The barriers use this stack's line-up, HSE06 edges for the channel, and dielectric-dependent PBE0 edges for the vibrating glass. The channel is two mirrored halves, whose backs are capped with hydrogen and face each other across a gap.", "check_against_measurements": {"summary": "Barriers for holes were compared with 18 photoemission values from three groups, mostly of simple oxides on GaN. A change of insulator within one group's values was 0.63 eV off, against 1.03 eV for predicting no change, but among the metal oxides alone it was hardly better than predicting no change. Barriers for electrons failed the same check (1.6 eV off, no better than no change), and oxynitrides, the interface's own dipole and the other properties are unchecked.", "properties": {"barrier for holes": {"bar": "missed, with an error in a change of 0.63 eV, where 0.5 was allowed and predicting no change gives 1.03", "least_change_taken_as_resolved": "0.65 eV"}}, "failed": {"barrier for electrons": "an error in a change of 1.63 eV, against a bar of 0.50 and 1.60 for predicting no change"}}, "known_limit": "Against 12 measured cases on GaN and SiC, ten of this method's conduction edges were within about 0.8 eV, as often high as low. MgO's was about 3 eV too low, and that of an oxide of Al and Ti 1.5 eV too high. So a change in the barrier for electrons between insulators was no better than predicting none.", "caveats": ["By our own rule, a cell is partly crystallised if its cations' strongest Bragg peak is over half a perfect crystal's. Glassy ones have 0.15 to 0.4 of it, and some lie between.", "The hybrid's gaps of these glasses can miss those of real films by about 2 eV either way. Silica's is 9.9 eV against a measured 8.9 (Afanas'ev and Stesmans, 2000), and MgO's barriers on GaN are 2.3 eV for holes and 0.1 for electrons, against a measured 1.2 and 2.8 (Supardan and colleagues, 2019)."], "quench_ps": 13.8, "partly_crystallised": false, "strongest_bragg_peak_of_the_cations": 0.431, "barriers_ev": {"electrons": -0.303, "holes": 1.927}, "r2scan_gap_at_one_k_point_ev": 1.289, "largest_force_left_ev_angstrom": 0.245, "structure_from_learned_potential": {"lattice_angstrom": [[9.228, 5.328, 0.0], [-9.228, 5.328, 0.0], [0.0, 0.0, 48.396]], "sites_fractional": [["Si", 0.003, 0.5003, 0.5678], ["Si", 0.1701, 0.8399, 0.5685], ["Si", 0.9968, 0.9965, 0.5664], ["Si", 0.1653, 0.3288, 0.5684], ["Si", 0.3345, 0.6775, 0.5668], ["Si", 0.3419, 0.1727, 0.5659], ["Si", 0.4981, 0.5055, 0.5674], ["Si", 0.6639, 0.835, 0.5671], ["Si", 0.5028, 0.0019, 0.5621], ["Si", 0.6736, 0.332, 0.5664], ["Si", 0.8273, 0.6628, 0.5684], ["Si", 0.8347, 0.1617, 0.566], ["C", 0.1657, 0.6707, 0.5541], ["C", 0.3345, 0.0025, 0.5529], ["C", 0.1685, 0.1649, 0.5539], ["C", 0.3301, 0.5026, 0.5546], ["C", 0.5012, 0.8348, 0.5518], ["C", 0.5069, 0.3399, 0.5538], ["C", 0.6653, 0.6687, 0.5539], ["C", 0.8325, 0.997, 0.5527], ["C", 0.6708, 0.1674, 0.5523], ["C", 0.8361, 0.5006, 0.554], ["C", 0.9987, 0.8304, 0.5545], ["C", 0.0008, 0.3323, 0.554], ["Si", 0.1659, 0.6672, 0.5149], ["Si", 0.3331, 0.9999, 0.514], ["Si", 0.1668, 0.1665, 0.5148], ["Si", 0.3323, 0.5004, 0.5151], ["Si", 0.5003, 0.8333, 0.5136], ["Si", 0.5015, 0.3352, 0.5146], ["Si", 0.6665, 0.6671, 0.5149], ["Si", 0.8332, 0.9992, 0.5142], ["Si", 0.6674, 0.1668, 0.5137], ["Si", 0.834, 0.5004, 0.5149], ["Si", 0.9996, 0.8322, 0.5151], ["Si", 0.0005, 0.3334, 0.5149], ["C", 0.1667, 0.5, 0.5013], ["C", 0.3333, 0.8333, 0.5013], ["C", 0.1667, 1.0, 0.5013], ["C", 0.3333, 0.3333, 0.5013], ["C", 0.5, 0.6667, 0.5013], ["C", 0.5, 0.1667, 0.5013], ["C", 0.6667, 0.5, 0.5013], ["C", 0.8333, 0.8333, 0.5013], ["C", 0.6667, 1.0, 0.5013], ["C", 0.8333, 0.3333, 0.5013], ["C", 0.0, 0.6667, 0.5013], ["C", 0.0, 0.1667, 0.5013], ["Si", 0.1667, 0.5, 0.4622], ["Si", 0.3333, 0.8333, 0.4622], ["Si", 0.1667, 1.0, 0.4622], ["Si", 0.3333, 0.3333, 0.4622], ["Si", 0.5, 0.6667, 0.4622], ["Si", 0.5, 0.1667, 0.4622], ["Si", 0.6667, 0.5, 0.4622], ["Si", 0.8333, 0.8333, 0.4622], ["Si", 0.6667, 1.0, 0.4622], ["Si", 0.8333, 0.3333, 0.4622], ["Si", 0.0, 0.6667, 0.4622], ["Si", 0.0, 0.1667, 0.4622], ["C", 0.1667, 0.6667, 0.4492], ["C", 0.3333, 0.0, 0.4492], ["C", 0.1667, 0.1667, 0.4492], ["C", 0.3333, 0.5, 0.4492], ["C", 0.5, 0.8333, 0.4492], ["C", 0.5, 0.3333, 0.4492], ["C", 0.6667, 0.6667, 0.4492], ["C", 0.8333, 0.0, 0.4492], ["C", 0.6667, 0.1667, 0.4492], ["C", 0.8333, 0.5, 0.4492], ["C", 0.0, 0.8333, 0.4492], ["C", 0.0, 0.3333, 0.4492], ["Si", 0.1667, 0.6667, 0.4102], ["Si", 0.3333, 0.0, 0.4102], ["Si", 0.1667, 0.1667, 0.4102], ["Si", 0.3333, 0.5, 0.4102], ["Si", 0.5, 0.8333, 0.4102], ["Si", 0.5, 0.3333, 0.4102], ["Si", 0.6667, 0.6667, 0.4102], ["Si", 0.8333, 0.0, 0.4102], ["Si", 0.6667, 0.1667, 0.4102], ["Si", 0.8333, 0.5, 0.4102], ["Si", 0.0, 0.8333, 0.4102], ["Si", 0.0, 0.3333, 0.4102], ["C", 1.0, 0.5, 0.3973], ["C", 0.1667, 0.8333, 0.3973], ["C", 0.0, 0.0, 0.3973], ["C", 0.1667, 0.3333, 0.3973], ["C", 0.3333, 0.6667, 0.3973], ["C", 0.3333, 0.1667, 0.3973], ["C", 0.5, 0.5, 0.3973], ["C", 0.6667, 0.8333, 0.3973], ["C", 0.5, 1.0, 0.3973], ["C", 0.6667, 0.3333, 0.3973], ["C", 0.8333, 0.6667, 0.3973], ["C", 0.8333, 0.1667, 0.3973], ["Si", 1.0, 0.5, 0.3581], ["Si", 0.1667, 0.8333, 0.3581], ["Si", 0.0, 0.0, 0.3581], ["Si", 0.1667, 0.3333, 0.3581], ["Si", 0.3333, 0.6667, 0.3581], ["Si", 0.3333, 0.1667, 0.3581], ["Si", 0.5, 0.5, 0.3581], ["Si", 0.6667, 0.8333, 0.3581], ["Si", 0.5, 1.0, 0.3581], ["Si", 0.6667, 0.3333, 0.3581], ["Si", 0.8333, 0.6667, 0.3581], ["Si", 0.8333, 0.1667, 0.3581], ["C", 0.1667, 0.6667, 0.3451], ["C", 0.3333, 0.0, 0.3451], ["C", 0.1667, 0.1667, 0.3451], ["C", 0.3333, 0.5, 0.3451], ["C", 0.5, 0.8333, 0.3451], ["C", 0.5, 0.3333, 0.3451], ["C", 0.6667, 0.6667, 0.3451], ["C", 0.8333, 0.0, 0.3451], ["C", 0.6667, 0.1667, 0.3451], ["C", 0.8333, 0.5, 0.3451], ["C", 0.0, 0.8333, 0.3451], ["C", 0.0, 0.3333, 0.3451], ["H", 0.1667, 0.6667, 0.323], ["H", 0.3333, 0.0, 0.323], ["H", 0.1667, 0.1667, 0.323], ["H", 0.3333, 0.5, 0.323], ["H", 0.5, 0.8333, 0.323], ["H", 0.5, 0.3333, 0.323], ["H", 0.6667, 0.6667, 0.323], ["H", 0.8333, 0.0, 0.323], ["H", 0.6667, 0.1667, 0.323], ["H", 0.8333, 0.5, 0.323], ["H", 0.0, 0.8333, 0.323], ["H", 0.0, 0.3333, 0.323], ["Si", 0.9976, 0.4964, 0.0075], ["Si", 0.1713, 0.8298, 0.9986], ["Si", 0.0004, 0.0025, 0.9987], ["Si", 0.1645, 0.3383, 0.9991], ["Si", 0.3353, 0.6629, 0.0036], ["Si", 0.3327, 0.1637, 0.9982], ["Si", 0.497, 0.4962, 0.9993], ["Si", 0.6644, 0.8282, 0.9977], ["Si", 0.4973, 0.9933, 0.9996], ["Si", 0.6628, 0.3316, 0.9984], ["Si", 0.8358, 0.6698, 0.9981], ["Si", 0.8275, 0.166, 0.9996], ["C", 0.1664, 0.663, 0.0139], ["C", 0.3326, 0.997, 0.0127], ["C", 0.167, 0.1695, 0.0119], ["C", 0.333, 0.4973, 0.0141], ["C", 0.5015, 0.8311, 0.0135], ["C", 0.4983, 0.3311, 0.0127], ["C", 0.6669, 0.6644, 0.0121], ["C", 0.8303, 0.9981, 0.012], ["C", 0.6619, 0.1648, 0.0127], ["C", 0.8319, 0.5001, 0.0122], ["C", 0.0035, 0.8341, 0.0117], ["C", 0.996, 0.3297, 0.014], ["Si", 0.1673, 0.6669, 0.0532], ["Si", 0.3331, 0.0002, 0.0515], ["Si", 0.1672, 0.1672, 0.0511], ["Si", 0.3338, 0.4994, 0.0525], ["Si", 0.5009, 0.833, 0.0523], ["Si", 0.4993, 0.3324, 0.0515], ["Si", 0.667, 0.6669, 0.0512], ["Si", 0.8323, 0.999, 0.0512], ["Si", 0.6649, 0.1659, 0.0516], ["Si", 0.8321, 0.5001, 0.0523], ["Si", 0.0008, 0.8343, 0.0511], ["Si", 0.9993, 0.3317, 0.053], ["C", 0.1667, 0.5, 0.0649], ["C", 0.3333, 0.8333, 0.0649], ["C", 0.1667, 1.0, 0.0649], ["C", 0.3333, 0.3333, 0.0649], ["C", 0.5, 0.6667, 0.0649], ["C", 0.5, 0.1667, 0.0649], ["C", 0.6667, 0.5, 0.0649], ["C", 0.8333, 0.8333, 0.0649], ["C", 0.6667, 1.0, 0.0649], ["C", 0.8333, 0.3333, 0.0649], ["C", 0.0, 0.6667, 0.0649], ["C", 0.0, 0.1667, 0.0649], ["Si", 0.1667, 0.5, 0.1041], ["Si", 0.3333, 0.8333, 0.1041], ["Si", 0.1667, 1.0, 0.1041], ["Si", 0.3333, 0.3333, 0.1041], ["Si", 0.5, 0.6667, 0.1041], ["Si", 0.5, 0.1667, 0.1041], ["Si", 0.6667, 0.5, 0.1041], ["Si", 0.8333, 0.8333, 0.1041], ["Si", 0.6667, 1.0, 0.1041], ["Si", 0.8333, 0.3333, 0.1041], ["Si", 0.0, 0.6667, 0.1041], ["Si", 0.0, 0.1667, 0.1041], ["C", 0.1667, 0.6667, 0.1171], ["C", 0.3333, 0.0, 0.1171], ["C", 0.1667, 0.1667, 0.1171], ["C", 0.3333, 0.5, 0.1171], ["C", 0.5, 0.8333, 0.1171], ["C", 0.5, 0.3333, 0.1171], ["C", 0.6667, 0.6667, 0.1171], ["C", 0.8333, 0.0, 0.1171], ["C", 0.6667, 0.1667, 0.1171], ["C", 0.8333, 0.5, 0.1171], ["C", 0.0, 0.8333, 0.1171], ["C", 0.0, 0.3333, 0.1171], ["Si", 0.1667, 0.6667, 0.1561], ["Si", 0.3333, 0.0, 0.1561], ["Si", 0.1667, 0.1667, 0.1561], ["Si", 0.3333, 0.5, 0.1561], ["Si", 0.5, 0.8333, 0.1561], ["Si", 0.5, 0.3333, 0.1561], ["Si", 0.6667, 0.6667, 0.1561], ["Si", 0.8333, 0.0, 0.1561], ["Si", 0.6667, 0.1667, 0.1561], ["Si", 0.8333, 0.5, 0.1561], ["Si", 0.0, 0.8333, 0.1561], ["Si", 0.0, 0.3333, 0.1561], ["C", 1.0, 0.5, 0.169], ["C", 0.1667, 0.8333, 0.169], ["C", 0.0, 0.0, 0.169], ["C", 0.1667, 0.3333, 0.169], ["C", 0.3333, 0.6667, 0.169], ["C", 0.3333, 0.1667, 0.169], ["C", 0.5, 0.5, 0.169], ["C", 0.6667, 0.8333, 0.169], ["C", 0.5, 1.0, 0.169], ["C", 0.6667, 0.3333, 0.169], ["C", 0.8333, 0.6667, 0.169], ["C", 0.8333, 0.1667, 0.169], ["Si", 1.0, 0.5, 0.2081], ["Si", 0.1667, 0.8333, 0.2081], ["Si", 0.0, 0.0, 0.2081], ["Si", 0.1667, 0.3333, 0.2081], ["Si", 0.3333, 0.6667, 0.2081], ["Si", 0.3333, 0.1667, 0.2081], ["Si", 0.5, 0.5, 0.2081], ["Si", 0.6667, 0.8333, 0.2081], ["Si", 0.5, 1.0, 0.2081], ["Si", 0.6667, 0.3333, 0.2081], ["Si", 0.8333, 0.6667, 0.2081], ["Si", 0.8333, 0.1667, 0.2081], ["C", 0.1667, 0.6667, 0.2211], ["C", 0.3333, 0.0, 0.2211], ["C", 0.1667, 0.1667, 0.2211], ["C", 0.3333, 0.5, 0.2211], ["C", 0.5, 0.8333, 0.2211], ["C", 0.5, 0.3333, 0.2211], ["C", 0.6667, 0.6667, 0.2211], ["C", 0.8333, 0.0, 0.2211], ["C", 0.6667, 0.1667, 0.2211], ["C", 0.8333, 0.5, 0.2211], ["C", 0.0, 0.8333, 0.2211], ["C", 0.0, 0.3333, 0.2211], ["H", 0.1667, 0.6667, 0.2432], ["H", 0.3333, 0.0, 0.2432], ["H", 0.1667, 0.1667, 0.2432], ["H", 0.3333, 0.5, 0.2432], ["H", 0.5, 0.8333, 0.2432], ["H", 0.5, 0.3333, 0.2432], ["H", 0.6667, 0.6667, 0.2432], ["H", 0.8333, 0.0, 0.2432], ["H", 0.6667, 0.1667, 0.2432], ["H", 0.8333, 0.5, 0.2432], ["H", 0.0, 0.8333, 0.2432], ["H", 0.0, 0.3333, 0.2432], ["O", 0.0604, 0.4934, 0.6712], ["O", 0.0472, 0.1383, 0.9068], ["La", 0.2144, 0.1254, 0.8112], ["O", 0.8273, 0.1818, 0.9667], ["La", 0.7176, 0.2478, 0.7692], ["O", 0.6577, 0.2455, 0.7232], ["Sr", 0.4142, 0.8922, 0.81], ["O", 0.0851, 0.8627, 0.8867], ["O", 0.3863, 0.4049, 0.6657], ["O", 0.1897, 0.1402, 0.7145], ["O", 0.9326, 0.2439, 0.716], ["O", 0.0049, 0.1724, 0.6541], ["La", 0.5181, 0.6195, 0.6933], ["O", 0.3662, 0.1815, 0.5992], ["O", 0.6546, 0.8188, 0.964], ["La", 0.2389, 0.7293, 0.6935], ["O", 0.4055, 0.7524, 0.6618], ["La", 0.1359, 0.3156, 0.6887], ["O", 0.6789, 0.0623, 0.6507], ["La", 0.2678, 0.9902, 0.7485], ["O", 0.7328, 0.4716, 0.7764], ["O", 0.6378, 0.997, 0.836], ["Sr", 0.0428, 0.8494, 0.936], ["O", 0.3457, 0.7164, 0.5995], ["O", 0.7392, 0.4151, 0.6636], ["O", 0.6601, 0.6855, 0.8413], ["O", 0.0122, 0.6917, 0.7182], ["O", 0.826, 0.1432, 0.5993], ["O", 0.0076, 0.4969, 0.6017], ["La", 0.4476, 0.2241, 0.6948], ["O", 0.7308, 0.1568, 0.9039], ["O", 0.0544, 0.9676, 0.7702], ["O", 0.8404, 0.6706, 0.9648], ["Sr", 0.2787, 0.3122, 0.9349], ["Sr", 0.9748, 0.6574, 0.7693], ["La", 0.51, 0.4364, 0.7675], ["O", 0.5372, 0.4559, 0.7209], ["O", 0.7269, 0.8394, 0.6907], ["O", 0.7899, 0.8224, 0.9044], ["La", 0.8719, 0.2987, 0.6332], ["La", 0.4343, 0.555, 0.8583], ["O", 0.4922, 0.9703, 0.9664], ["Sr", 0.5405, 0.1202, 0.8683], ["La", 0.0113, 0.1675, 0.7556], ["O", 0.5062, 0.6521, 0.7771], ["La", 0.5612, 0.3822, 0.6282], ["O", 0.1503, 0.6114, 0.9105], ["O", 0.9968, 0.4247, 0.7749], ["O", 0.4389, 0.1559, 0.7784], ["O", 0.3367, 0.1582, 0.9649], ["La", 0.8282, 0.0494, 0.8656], ["O", 0.4803, 0.4925, 0.9662], ["La", 0.6531, 0.6063, 0.931], ["O", 0.9986, 0.0065, 0.9653], ["Sr", 0.0584, 0.4444, 0.8263], ["O", 0.1621, 0.3133, 0.6018], ["Sr", 0.6685, 0.0352, 0.7002], ["Sr", 0.9957, 0.6832, 0.6302], ["O", 0.3025, 0.6523, 0.8356], ["O", 0.9847, 0.9875, 0.6], ["O", 0.2344, 0.3227, 0.7778], ["O", 0.1853, 0.8045, 0.9662], ["La", 0.8338, 0.0297, 0.935], ["O", 0.4141, 0.9046, 0.9046], ["O", 0.7794, 0.0649, 0.7711], ["La", 0.1771, 0.0988, 0.6303], ["O", 0.0157, 0.8882, 0.6553], ["O", 0.3803, 0.9701, 0.7093], ["O", 0.4318, 0.5715, 0.9074], ["O", 0.1576, 0.3689, 0.9672], ["O", 0.2447, 0.7797, 0.7705], ["La", 0.2239, 0.766, 0.8718], ["O", 0.7664, 0.5185, 0.8991], ["La", 0.8632, 0.4424, 0.7028], ["Sr", 0.299, 0.5278, 0.628], ["O", 0.9427, 0.2866, 0.8617], ["O", 0.1875, 0.8651, 0.6022], ["O", 0.6856, 0.3143, 0.6], ["O", 0.3044, 0.3122, 0.8427], ["La", 0.8561, 0.7061, 0.8668], ["O", 0.8081, 0.6463, 0.6018], ["O", 0.2988, 0.5741, 0.7172], ["O", 0.6487, 0.842, 0.6004], ["O", 0.6638, 0.3412, 0.9653], ["La", 0.9202, 0.4182, 0.8979], ["O", 0.9911, 0.0112, 0.8374], ["O", 0.405, 0.203, 0.9013], ["O", 0.4101, 0.128, 0.652], ["La", 0.4599, 0.9462, 0.6261], ["Sr", 0.7249, 0.8544, 0.8019], ["La", 0.3565, 0.7265, 0.9367], ["O", 0.9901, 0.5827, 0.8565], ["La", 0.5293, 0.1496, 0.9355], ["O", 0.4886, 0.5086, 0.6011], ["Sr", 0.9683, 0.8899, 0.7012], ["La", 0.1921, 0.1088, 0.8769], ["O", 0.3126, 0.0012, 0.8401], ["La", 0.8076, 0.9336, 0.6356], ["La", 0.2685, 0.5703, 0.7652]]}, "structure_after_r2scan": {"lattice_angstrom": [[9.228, 5.328, 0.0], [-9.228, 5.328, 0.0], [0.0, 0.0, 48.396]], "sites_fractional": [["Si", 0.9992, 0.4962, 0.5671], ["Si", 0.1656, 0.8342, 0.5684], ["Si", 0.0002, 0.999, 0.5671], ["Si", 0.1623, 0.3317, 0.5685], ["Si", 0.333, 0.6741, 0.5675], ["Si", 0.3404, 0.1749, 0.566], ["Si", 0.5001, 0.5018, 0.5674], ["Si", 0.6679, 0.834, 0.5677], ["Si", 0.5001, 0.0018, 0.5569], ["Si", 0.6709, 0.3328, 0.5652], ["Si", 0.8301, 0.6649, 0.5688], ["Si", 0.8295, 0.1593, 0.5653], ["C", 0.1653, 0.6678, 0.5542], ["C", 0.3318, 0.0013, 0.5534], ["C", 0.1684, 0.1677, 0.5543], ["C", 0.3316, 0.5024, 0.5551], ["C", 0.502, 0.8348, 0.5529], ["C", 0.5048, 0.3378, 0.5529], ["C", 0.666, 0.6677, 0.5543], ["C", 0.8337, 0.9967, 0.5531], ["C", 0.6677, 0.1665, 0.5513], ["C", 0.8352, 0.5016, 0.5537], ["C", 0.999, 0.8317, 0.5545], ["C", 0.9969, 0.3295, 0.5534], ["Si", 0.1654, 0.6662, 0.515], ["Si", 0.3318, 0.9998, 0.5135], ["Si", 0.1668, 0.1675, 0.515], ["Si", 0.3322, 0.5, 0.5154], ["Si", 0.5007, 0.8326, 0.5134], ["Si", 0.501, 0.3352, 0.5143], ["Si", 0.6673, 0.6671, 0.5151], ["Si", 0.834, 0.9988, 0.5144], ["Si", 0.6677, 0.1674, 0.5126], ["Si", 0.8339, 0.5013, 0.5148], ["Si", 0.9991, 0.832, 0.5152], ["Si", 0.9999, 0.3325, 0.5147], ["C", 0.1667, 0.5, 0.5013], ["C", 0.3333, 0.8333, 0.5013], ["C", 0.1667, 1.0, 0.5013], ["C", 0.3333, 0.3333, 0.5013], ["C", 0.5, 0.6667, 0.5013], ["C", 0.5, 0.1667, 0.5013], ["C", 0.6667, 0.5, 0.5013], ["C", 0.8333, 0.8333, 0.5013], ["C", 0.6667, 1.0, 0.5013], ["C", 0.8333, 0.3333, 0.5013], ["C", 0.0, 0.6667, 0.5013], ["C", 0.0, 0.1667, 0.5013], ["Si", 0.1667, 0.5, 0.4622], ["Si", 0.3333, 0.8333, 0.4622], ["Si", 0.1667, 1.0, 0.4622], ["Si", 0.3333, 0.3333, 0.4622], ["Si", 0.5, 0.6667, 0.4622], ["Si", 0.5, 0.1667, 0.4622], ["Si", 0.6667, 0.5, 0.4622], ["Si", 0.8333, 0.8333, 0.4622], ["Si", 0.6667, 1.0, 0.4622], ["Si", 0.8333, 0.3333, 0.4622], ["Si", 0.0, 0.6667, 0.4622], ["Si", 0.0, 0.1667, 0.4622], ["C", 0.1667, 0.6667, 0.4492], ["C", 0.3333, 0.0, 0.4492], ["C", 0.1667, 0.1667, 0.4492], ["C", 0.3333, 0.5, 0.4492], ["C", 0.5, 0.8333, 0.4492], ["C", 0.5, 0.3333, 0.4492], ["C", 0.6667, 0.6667, 0.4492], ["C", 0.8333, 0.0, 0.4492], ["C", 0.6667, 0.1667, 0.4492], ["C", 0.8333, 0.5, 0.4492], ["C", 0.0, 0.8333, 0.4492], ["C", 0.0, 0.3333, 0.4492], ["Si", 0.1667, 0.6667, 0.4102], ["Si", 0.3333, 0.0, 0.4102], ["Si", 0.1667, 0.1667, 0.4102], ["Si", 0.3333, 0.5, 0.4102], ["Si", 0.5, 0.8333, 0.4102], ["Si", 0.5, 0.3333, 0.4102], ["Si", 0.6667, 0.6667, 0.4102], ["Si", 0.8333, 0.0, 0.4102], ["Si", 0.6667, 0.1667, 0.4102], ["Si", 0.8333, 0.5, 0.4102], ["Si", 0.0, 0.8333, 0.4102], ["Si", 0.0, 0.3333, 0.4102], ["C", 1.0, 0.5, 0.3973], ["C", 0.1667, 0.8333, 0.3973], ["C", 0.0, 0.0, 0.3973], ["C", 0.1667, 0.3333, 0.3973], ["C", 0.3333, 0.6667, 0.3973], ["C", 0.3333, 0.1667, 0.3973], ["C", 0.5, 0.5, 0.3973], ["C", 0.6667, 0.8333, 0.3973], ["C", 0.5, 1.0, 0.3973], ["C", 0.6667, 0.3333, 0.3973], ["C", 0.8333, 0.6667, 0.3973], ["C", 0.8333, 0.1667, 0.3973], ["Si", 1.0, 0.5, 0.3581], ["Si", 0.1667, 0.8333, 0.3581], ["Si", 0.0, 0.0, 0.3581], ["Si", 0.1667, 0.3333, 0.3581], ["Si", 0.3333, 0.6667, 0.3581], ["Si", 0.3333, 0.1667, 0.3581], ["Si", 0.5, 0.5, 0.3581], ["Si", 0.6667, 0.8333, 0.3581], ["Si", 0.5, 1.0, 0.3581], ["Si", 0.6667, 0.3333, 0.3581], ["Si", 0.8333, 0.6667, 0.3581], ["Si", 0.8333, 0.1667, 0.3581], ["C", 0.1667, 0.6667, 0.3451], ["C", 0.3333, 0.0, 0.3451], ["C", 0.1667, 0.1667, 0.3451], ["C", 0.3333, 0.5, 0.3451], ["C", 0.5, 0.8333, 0.3451], ["C", 0.5, 0.3333, 0.3451], ["C", 0.6667, 0.6667, 0.3451], ["C", 0.8333, 0.0, 0.3451], ["C", 0.6667, 0.1667, 0.3451], ["C", 0.8333, 0.5, 0.3451], ["C", 0.0, 0.8333, 0.3451], ["C", 0.0, 0.3333, 0.3451], ["H", 0.1667, 0.6667, 0.323], ["H", 0.3333, 0.0, 0.323], ["H", 0.1667, 0.1667, 0.323], ["H", 0.3333, 0.5, 0.323], ["H", 0.5, 0.8333, 0.323], ["H", 0.5, 0.3333, 0.323], ["H", 0.6667, 0.6667, 0.323], ["H", 0.8333, 0.0, 0.323], ["H", 0.6667, 0.1667, 0.323], ["H", 0.8333, 0.5, 0.323], ["H", 0.0, 0.8333, 0.323], ["H", 0.0, 0.3333, 0.323], ["Si", 0.9959, 0.4947, 0.0073], ["Si", 0.1713, 0.8312, 0.9992], ["Si", 0.0013, 0.0013, 0.9976], ["Si", 0.1621, 0.3361, 0.999], ["Si", 0.3338, 0.6626, 0.0089], ["Si", 0.3336, 0.1661, 0.9976], ["Si", 0.4995, 0.4984, 0.9992], ["Si", 0.667, 0.8306, 0.9973], ["Si", 0.4968, 0.9973, 0.9992], ["Si", 0.663, 0.3314, 0.9982], ["Si", 0.834, 0.6683, 0.9983], ["Si", 0.8264, 0.1659, 0.9994], ["C", 0.165, 0.6625, 0.0143], ["C", 0.3324, 0.999, 0.0126], ["C", 0.1665, 0.1688, 0.0113], ["C", 0.3325, 0.4964, 0.0138], ["C", 0.5006, 0.8318, 0.0127], ["C", 0.4987, 0.3326, 0.0124], ["C", 0.6668, 0.6661, 0.0121], ["C", 0.8319, 0.9989, 0.0115], ["C", 0.6618, 0.1647, 0.0128], ["C", 0.8316, 0.4998, 0.0123], ["C", 0.0028, 0.8335, 0.0115], ["C", 0.9953, 0.3292, 0.014], ["Si", 0.166, 0.6664, 0.0539], ["Si", 0.3331, 0.0012, 0.0514], ["Si", 0.1667, 0.1667, 0.0508], ["Si", 0.3337, 0.4984, 0.053], ["Si", 0.5014, 0.8338, 0.0526], ["Si", 0.4997, 0.3326, 0.0512], ["Si", 0.6675, 0.6671, 0.0511], ["Si", 0.833, 0.9991, 0.0508], ["Si", 0.6647, 0.1662, 0.0514], ["Si", 0.8319, 0.4994, 0.0522], ["Si", 0.0007, 0.8346, 0.051], ["Si", 0.9986, 0.3313, 0.0528], ["C", 0.1667, 0.5, 0.0649], ["C", 0.3333, 0.8333, 0.0649], ["C", 0.1667, 1.0, 0.0649], ["C", 0.3333, 0.3333, 0.0649], ["C", 0.5, 0.6667, 0.0649], ["C", 0.5, 0.1667, 0.0649], ["C", 0.6667, 0.5, 0.0649], ["C", 0.8333, 0.8333, 0.0649], ["C", 0.6667, 1.0, 0.0649], ["C", 0.8333, 0.3333, 0.0649], ["C", 0.0, 0.6667, 0.0649], ["C", 0.0, 0.1667, 0.0649], ["Si", 0.1667, 0.5, 0.1041], ["Si", 0.3333, 0.8333, 0.1041], ["Si", 0.1667, 1.0, 0.1041], ["Si", 0.3333, 0.3333, 0.1041], ["Si", 0.5, 0.6667, 0.1041], ["Si", 0.5, 0.1667, 0.1041], ["Si", 0.6667, 0.5, 0.1041], ["Si", 0.8333, 0.8333, 0.1041], ["Si", 0.6667, 1.0, 0.1041], ["Si", 0.8333, 0.3333, 0.1041], ["Si", 0.0, 0.6667, 0.1041], ["Si", 0.0, 0.1667, 0.1041], ["C", 0.1667, 0.6667, 0.1171], ["C", 0.3333, 0.0, 0.1171], ["C", 0.1667, 0.1667, 0.1171], ["C", 0.3333, 0.5, 0.1171], ["C", 0.5, 0.8333, 0.1171], ["C", 0.5, 0.3333, 0.1171], ["C", 0.6667, 0.6667, 0.1171], ["C", 0.8333, 0.0, 0.1171], ["C", 0.6667, 0.1667, 0.1171], ["C", 0.8333, 0.5, 0.1171], ["C", 0.0, 0.8333, 0.1171], ["C", 0.0, 0.3333, 0.1171], ["Si", 0.1667, 0.6667, 0.1561], ["Si", 0.3333, 0.0, 0.1561], ["Si", 0.1667, 0.1667, 0.1561], ["Si", 0.3333, 0.5, 0.1561], ["Si", 0.5, 0.8333, 0.1561], ["Si", 0.5, 0.3333, 0.1561], ["Si", 0.6667, 0.6667, 0.1561], ["Si", 0.8333, 0.0, 0.1561], ["Si", 0.6667, 0.1667, 0.1561], ["Si", 0.8333, 0.5, 0.1561], ["Si", 0.0, 0.8333, 0.1561], ["Si", 0.0, 0.3333, 0.1561], ["C", 1.0, 0.5, 0.169], ["C", 0.1667, 0.8333, 0.169], ["C", 0.0, 0.0, 0.169], ["C", 0.1667, 0.3333, 0.169], ["C", 0.3333, 0.6667, 0.169], ["C", 0.3333, 0.1667, 0.169], ["C", 0.5, 0.5, 0.169], ["C", 0.6667, 0.8333, 0.169], ["C", 0.5, 1.0, 0.169], ["C", 0.6667, 0.3333, 0.169], ["C", 0.8333, 0.6667, 0.169], ["C", 0.8333, 0.1667, 0.169], ["Si", 1.0, 0.5, 0.2081], ["Si", 0.1667, 0.8333, 0.2081], ["Si", 0.0, 0.0, 0.2081], ["Si", 0.1667, 0.3333, 0.2081], ["Si", 0.3333, 0.6667, 0.2081], ["Si", 0.3333, 0.1667, 0.2081], ["Si", 0.5, 0.5, 0.2081], ["Si", 0.6667, 0.8333, 0.2081], ["Si", 0.5, 1.0, 0.2081], ["Si", 0.6667, 0.3333, 0.2081], ["Si", 0.8333, 0.6667, 0.2081], ["Si", 0.8333, 0.1667, 0.2081], ["C", 0.1667, 0.6667, 0.2211], ["C", 0.3333, 0.0, 0.2211], ["C", 0.1667, 0.1667, 0.2211], ["C", 0.3333, 0.5, 0.2211], ["C", 0.5, 0.8333, 0.2211], ["C", 0.5, 0.3333, 0.2211], ["C", 0.6667, 0.6667, 0.2211], ["C", 0.8333, 0.0, 0.2211], ["C", 0.6667, 0.1667, 0.2211], ["C", 0.8333, 0.5, 0.2211], ["C", 0.0, 0.8333, 0.2211], ["C", 0.0, 0.3333, 0.2211], ["H", 0.1667, 0.6667, 0.2432], ["H", 0.3333, 0.0, 0.2432], ["H", 0.1667, 0.1667, 0.2432], ["H", 0.3333, 0.5, 0.2432], ["H", 0.5, 0.8333, 0.2432], ["H", 0.5, 0.3333, 0.2432], ["H", 0.6667, 0.6667, 0.2432], ["H", 0.8333, 0.0, 0.2432], ["H", 0.6667, 0.1667, 0.2432], ["H", 0.8333, 0.5, 0.2432], ["H", 0.0, 0.8333, 0.2432], ["H", 0.0, 0.3333, 0.2432], ["O", 0.1021, 0.4744, 0.6686], ["O", 0.05, 0.1959, 0.9025], ["La", 0.2186, 0.1265, 0.8107], ["O", 0.8249, 0.1825, 0.9665], ["La", 0.724, 0.229, 0.7727], ["O", 0.6952, 0.2397, 0.7246], ["Sr", 0.4087, 0.8986, 0.81], ["O", 0.0969, 0.9011, 0.8884], ["O", 0.4263, 0.407, 0.6669], ["O", 0.237, 0.1187, 0.7103], ["O", 0.9672, 0.2195, 0.7132], ["O", 0.048, 0.1482, 0.654], ["La", 0.5436, 0.6042, 0.6979], ["O", 0.3636, 0.1854, 0.5992], ["O", 0.6576, 0.8263, 0.9636], ["La", 0.2686, 0.7224, 0.6919], ["O", 0.4441, 0.7533, 0.6616], ["La", 0.1779, 0.2949, 0.6881], ["O", 0.7252, 0.0473, 0.6535], ["La", 0.2826, 0.9817, 0.7477], ["O", 0.7574, 0.4612, 0.7832], ["O", 0.6533, 0.0388, 0.8272], ["Sr", 0.0355, 0.8178, 0.9355], ["O", 0.3508, 0.7125, 0.6003], ["O", 0.7711, 0.4035, 0.6637], ["O", 0.6523, 0.7061, 0.8418], ["O", 0.0359, 0.6727, 0.716], ["O", 0.7985, 0.1324, 0.5981], ["O", 0.0005, 0.4849, 0.6005], ["La", 0.4909, 0.2111, 0.6957], ["O", 0.728, 0.1937, 0.8981], ["O", 0.0558, 0.9431, 0.7651], ["O", 0.8336, 0.6663, 0.9651], ["Sr", 0.2927, 0.3303, 0.9351], ["Sr", 0.9731, 0.6662, 0.7646], ["La", 0.526, 0.4245, 0.7715], ["O", 0.5544, 0.4348, 0.7251], ["O", 0.751, 0.817, 0.6922], ["O", 0.7955, 0.8544, 0.9045], ["La", 0.929, 0.2832, 0.6313], ["La", 0.4273, 0.5631, 0.8578], ["O", 0.4916, 0.9762, 0.9661], ["Sr", 0.5477, 0.1841, 0.8624], ["La", 0.015, 0.163, 0.7561], ["O", 0.5126, 0.6372, 0.7766], ["La", 0.5749, 0.3697, 0.6296], ["O", 0.1397, 0.6474, 0.9121], ["O", 0.002, 0.3774, 0.7723], ["O", 0.4461, 0.1396, 0.7796], ["O", 0.34, 0.164, 0.9642], ["La", 0.8307, 0.0983, 0.8613], ["O", 0.4827, 0.5011, 0.9661], ["La", 0.6546, 0.637, 0.9311], ["O", 0.0012, 0.0005, 0.964], ["Sr", 0.041, 0.5034, 0.8213], ["O", 0.1485, 0.3278, 0.602], ["Sr", 0.6984, 0.0151, 0.7047], ["Sr", 0.9921, 0.6489, 0.6312], ["O", 0.2986, 0.6651, 0.837], ["O", 0.9972, 0.9966, 0.6009], ["O", 0.2579, 0.3115, 0.7751], ["O", 0.1875, 0.7986, 0.9673], ["La", 0.8606, 0.0564, 0.9337], ["O", 0.4195, 0.9152, 0.9065], ["O", 0.772, 0.0393, 0.764], ["La", 0.1978, 0.052, 0.6319], ["O", 0.0176, 0.852, 0.656], ["O", 0.4137, 0.9541, 0.7119], ["O", 0.428, 0.5822, 0.9072], ["O", 0.1563, 0.3671, 0.967], ["O", 0.2308, 0.7543, 0.7734], ["La", 0.2326, 0.8006, 0.8727], ["O", 0.786, 0.5688, 0.9], ["La", 0.9024, 0.4196, 0.7012], ["Sr", 0.3299, 0.5284, 0.6288], ["O", 0.9305, 0.3309, 0.8541], ["O", 0.1768, 0.8528, 0.602], ["O", 0.681, 0.3112, 0.598], ["O", 0.3334, 0.3173, 0.8406], ["La", 0.8653, 0.7556, 0.8664], ["O", 0.8207, 0.6582, 0.6026], ["O", 0.3187, 0.5692, 0.718], ["O", 0.6567, 0.8387, 0.6015], ["O", 0.6649, 0.3385, 0.9652], ["La", 0.9202, 0.4524, 0.8946], ["O", 0.9965, 0.0294, 0.8377], ["O", 0.4152, 0.2239, 0.8998], ["O", 0.4421, 0.1135, 0.6515], ["La", 0.5214, 0.9432, 0.6276], ["Sr", 0.7117, 0.8536, 0.8002], ["La", 0.3562, 0.7433, 0.9372], ["O", 0.9958, 0.6338, 0.8557], ["La", 0.5342, 0.1567, 0.9339], ["O", 0.4988, 0.4966, 0.6011], ["Sr", 0.993, 0.8773, 0.7024], ["La", 0.1938, 0.138, 0.8775], ["O", 0.3166, 0.015, 0.8402], ["La", 0.8293, 0.9006, 0.6373], ["La", 0.2749, 0.5558, 0.7652]]}, "definitions": "The barrier for holes is the channel's valence edge less the insulator's, and that for electrons is the insulator's conduction edge less the channel's. By our own rule, the glass's valence edge passes over one filled level for every 20 anions, which in oxides usually puts it 0.2 to 0.7 eV under the highest, and with nitrogen can put it further. Its conduction edge passes over up to as many empty levels that are spread over fewer than ten atoms.", "run_times": ["r²SCAN and HSE06 on the channel's crystal (8 atoms): 8 s on 16 vCPUs (Intel Xeon).", "melt, quench and vibrations of the glass with PET-MAD, 6 runs (94 atoms): 1,243 to 1,308 s each on 4 vCPUs (AMD EPYC).", "r²SCAN relaxation of the glass in the DFT code, 6 runs (94 atoms): 327 to 1,416 s each on 16 vCPUs (Intel Xeon).", "levels of the glass in the DFT code, once with HSE06 and twice with dielectric-dependent PBE0, 6 runs (94 atoms): 475 to 871 s each on 16 vCPUs (Intel Xeon).", "melt and quench of the insulator on the channel with PET-MAD, 10 runs (267 atoms): 1,314 to 2,033 s each on 16 vCPUs (AMD EPYC).", "r²SCAN relaxation of the stack in the DFT code, 10 runs (363 atoms): 246 to 812 s each on 16 vCPUs (Intel Xeon)."]}